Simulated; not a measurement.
{"formula": "Sn2Sb2Te5", "space_group": "P-3m1", "property": "Bader charges", "method": {"name": "r²SCAN+rVV10, with Bader's analysis of the density", "program": "our DFT code", "known_error": "In our tests on over 100 crystals, our DFT code's and VASP's mean charges of an element differed by 0.01 e in the median, and by about 0.3 e at most, in perchlorates, where our DFT code's match a calculation with all the electrons."}, "notes": ["Sites are numbered by element in the order of the structure's list, and are given only where an element's atoms differ by 0.05 e or more.", "A Bader charge is not an oxidation state: in a salt it's usually smaller, and in an alloy it also counts how the atoms share the space.", "Our own script averages the atoms' charges, and gives any maximum of the density on a bond between two like atoms of a non-metal or metalloid to those atoms.", "Electrons between the atoms, as in an electride, count as an atom's unless the density has a maximum there.", "The values leave out spin–orbit coupling."], "caution": "The crystal's structure or ground state is in some doubt; see the notes after the results.", "values": {"mean_charges_e": {"Sn": 0.61, "Sb": 0.53, "Te": -0.46}, "charges_of_unlike_sites_e": {"Te1": -0.46, "Te2": -0.5, "Te3": -0.4}, "mean_basin_volumes_Å3": {"Sn": 26.5, "Sb": 26.4, "Te": 37.5}}, "structure": {"cell": {"a": 4.338, "c": 18.012}, "sites": [["Sn", "2c", 0, 0, 0.3293], ["Sb", "2d", "1/3", "2/3", 0.1075], ["Te", "1a", 0, 0, 0], ["Te", "2d", "1/3", "2/3", 0.4164], ["Te", "2d", "1/3", "2/3", 0.7983]], "relaxed_in": "r²SCAN+rVV10", "starting_structure": "a calculated one from the Alexandria database"}, "ground_state": {"method": "r²SCAN+rVV10", "program": "our DFT code", "energy_above_hull_meV_per_atom": 16, "magnetic_order": "none"}, "notes_on_the_results": {"notes": ["The remaining notes are on the crystal's structure and ground state.", "The ground state's bands, in r²SCAN+rVV10, touch or overlap only slightly, and that functional can close a real gap.", "Spin–orbit coupling takes the ground state's density of states at the Fermi level from 0.07 to 0.03 per eV per atom."]}, "run_times": {"this_property": ["Our DFT code, r²SCAN+rVV10 single point with Bader charges (9 atoms, 441 k-points): 15 s on 16 vCPUs (AMD EPYC)."]}}